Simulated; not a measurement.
{"formula": "C4H6AgN3O5", "space_group": "Pnma", "property": "orbital make-up of the electronic states", "method": {"name": "r²SCAN+rVV10, with Löwdin's projections of the states", "program": "our DFT code", "known_error": "In our tests on 61 crystals, our DFT code and VASP agreed within 0.05 eV on a centre and 1 point on a share nine times in ten, but another choice of orbitals often changes a share by 10 to 60% of itself, and typically moves a centre by 0.1 eV, or by 0.3 for an early metal's d and 0.7 for a metal's p."}, "notes": ["Our DFT code projects the states on free atoms' orbitals, made orthogonal by Löwdin's method, and our own script averages over energy, so counts and shares are approximate.", "A shell's centre is the mean energy of the middle 80% of its filled states, over all its element's atoms, and its marks are the means around their 10% and 90% points. Its count includes its share of the bonds, so a formally empty shell has one too.", "Energies are from the valence-band top, and states are counted down to −12 eV. A shell may have gaps between its marks, so its centre is a mean and needn't be a level. Weight in a distant band can pull a mark far out, and the centre too.", "The shares of the highest filled and the lowest empty state are means over any states that are degenerate with them. Those within 0.3 eV can differ, since a flatter band nearby can outweigh that state.", "The rest of the states lies in shells that aren't named, such as most elements' outer s, or in no orbital, as between the atoms. Most metals' empty p shells aren't projected on, so their neighbours' counts and shares take in part of that weight.", "The remaining notes are on the crystal's structure and ground state.", "r²SCAN+rVV10 puts Cu's and Ag's filled d levels too high, so such a compound's gap is typically 0.6 to 1.1 eV too narrow, and can close."], "caution": "Some of these results are doubtful; see the notes after them.", "values": {"filled_shells": {"Ag 4d": {"electrons_per_atom": 9.9, "centre_eV": -1.19, "lower_mark_eV": -2.7, "upper_mark_eV": -0.2}, "C 2p": {"electrons_per_atom": 2.3, "centre_eV": -6.57, "lower_mark_eV": -9.5, "upper_mark_eV": -3.5}, "O 2p": {"electrons_per_atom": 4.6, "centre_eV": -4.14, "lower_mark_eV": -8.8, "upper_mark_eV": -1.2}, "N 2p": {"electrons_per_atom": 3.0, "centre_eV": -6.76, "lower_mark_eV": -10.4, "upper_mark_eV": -1.6}, "H 1s": {"electrons_per_atom": 0.6, "centre_eV": -6.59, "lower_mark_eV": -10.0, "upper_mark_eV": -2.6}}, "shares_within_0.3_eV_of_the_valence_band_top_percent": {"Ag 4d": 63, "O 2p": 31, "C 2p": 2, "N 2p": 1, "the rest": 3}, "shares_within_0.3_eV_of_the_conduction_band_bottom_percent": {"O 2p": 54, "N 2p": 38, "H 1s": 2, "C 2p": 1, "Ag 4d": 1, "the rest": 4}, "shares_of_the_highest_filled_state_percent": {"Ag 4d": 61, "O 2p": 34, "C 2p": 2, "N 2p": 1, "the rest": 2}, "shares_of_the_lowest_empty_state_percent": {"O 2p": 52, "N 2p": 37, "H 1s": 3, "C 2p": 2, "the rest": 5}}, "structure": {"cell": {"a": 9.543, "b": 14.534, "c": 5.227}, "sites": [["Ag", "4c", 0.0769, 0.25, 0.0021], ["C", "8d", 0.046, 0.051, 0.2802], ["C", "8d", 0.1171, 0.5369, 0.355], ["O", "4c", 0.121, 0.25, 0.5352], ["O", "4c", 0.3062, 0.25, 0.2933], ["O", "4c", 0.3279, 0.25, 0.7083], ["O", "8d", 0.0917, 0.0924, 0.0891], ["N", "4c", 0.2513, 0.25, 0.5141], ["N", "8d", 0.0629, 0.5801, 0.5842], ["H", "8d", 0.107, 0.641, 0.6378], ["H", "8d", 0.1059, 0.5841, 0.1932], ["H", "8d", 0.229, 0.5231, 0.3792]], "relaxed_in": "r²SCAN+rVV10", "starting_structure": "a measured one from the Crystallography Open Database"}, "ground_state": {"method": "r²SCAN+rVV10", "program": "our DFT code", "energy_above_hull_meV_per_atom": 371, "magnetic_order": "none"}, "notes_on_the_results": {"notes": ["What a shell has below the lowest energy that is counted, as in the 2s bands of N, O and F, is left out, so its count can be short. That limit may run through a band here, so the marks and centres of N 2p and H 1s may depend on it."]}, "run_times": {"this_property": ["Our DFT code, r²SCAN+rVV10 single point with density of states (76 atoms, 45 k-points, 264-point k-mesh for the density of states): 3.0 min on 16 vCPUs (AMD EPYC)."]}}